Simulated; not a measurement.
{"material": "rutile TiO₂ with 1 Sc for Ti and 1 V for Ti in 8 formula units, in the lowest arrangement found, stress-free", "wanted": "its energy against competing phases", "series": ["rutile TiO₂ with 1 M for Ti and 1 V for Ti in 8 formula units, in the lowest arrangement found, stress-free: M changes", "rutile TiO₂ with 1 Sc for Ti in 8 formula units, made neutral, in the lowest arrangement found, stress-free: what makes it neutral changes", "rutile TiO₂ with 1 Sc for Ti and 1 M for Ti in 8 formula units, in the lowest arrangement found, stress-free: M changes", "rutile TiO₂ with n times 1 Sc for Ti and 1 V for Ti, in the lowest arrangement found, stress-free: the share changes"], "method": "Plane-wave PAW DFT in VASP 6.6.1 (a patched build, r10), at 0 K and without spin, in a neutral periodic cell, Ti₆ScVO₁₆. It has a cutoff of 600 eV, mostly the GW potentials, a correction for Pulay stress, and 16 k-points, moved a quarter of a step off Γ. The learned potential PET-MAD relaxed all 4 distinct arrangements of the added and missing atoms. It then searched for distortions from 37 shaken starts, and PBEsol relaxed its lowest 3 minima and went on from the lowest. Each functional relaxed the atoms and the lattice itself, and went on downhill wherever a vibration at Γ was unstable, alone or with a strain, whose stiffness was taken from the learned potential. So only distortions with this cell's period were tried. Each other phase has its own search and relaxations, in a cell and on a k-mesh of its own. The α-PbO₂-type cell had no test of its vibrations in DFT. HSE06's energies are for the r²SCAN+rVV10 structures, as PBEsol's on a fine k-mesh plus the hybrid's change from it on a coarse one.", "definitions": "A formula unit is that of the undoped host, TiO₂, with its share of any added or missing atoms. Energies have no zero-point or thermal part, and no surfaces. A cell's framework is the bonds of the cations on Ti's sites, up to 1.3 times each one's mean length. The cell counts as its phase while it keeps most of the ideal framework's bonds, gains few others, and keeps roughly its shape, so it may be tilted, distorted, or rebuilt around a dopant. Coordinations are Hoppe's effective ones.", "known_errors": ["Against measurements, where the first method is judged by marks that were set beforehand.", "The enthalpy from undoped rutile to anatase, brookite and α-PbO₂-type TiO₂, in r²SCAN+rVV10, PBEsol, the LDA and HSE06: 3 changes are off by 169%, 287%, 240% and 305% of their mean size (mark 50%); the sign is right in 0, 0, 0 and 0 of 3 (mark 100%). That misses.", "Every method here puts undoped anatase, brookite and α-PbO₂-type TiO₂ below rutile, though all three are measured to lie above it.", "In four cases, finer k-meshes moved these energies by up to 1.5 meV per formula unit (6% of that difference), and HSE06's by up to 4 meV (1% of that one).", "A doped cell is one arrangement, and not an average over them. So the arrangement, and the cell's shape, can decide the sign of a change, and of a trend with the share.", "The learned potential slightly favours polar forms. Of the first 135 cells that were searched again from another seed, two ended lower, by 1 and 4 meV per formula unit. "], "the anatase phase's energy over the rutile one's, in meV per formula unit": {"r²SCAN+rVV10": 21.9, "PBEsol": -32.4, "LDA": -14.2, "HSE06": -54.2, "methods_agree_on_the_sign": "no"}, "the α-PbO₂-type phase's energy over the rutile one's, in meV per formula unit": {"r²SCAN+rVV10": -40.5, "PBEsol": -29.3, "LDA": -41.7, "HSE06": -16.7, "methods_agree_on_the_sign": "yes"}, "changes": {"from": "rutile TiO₂, stress-free", "the anatase phase's energy over the rutile one's, in meV per formula unit": {"r²SCAN+rVV10": 26.2, "PBEsol": 30.4, "LDA": 20.4, "HSE06": 37.1, "methods_agree_on_the_sign": "yes"}, "the α-PbO₂-type phase's energy over the rutile one's, in meV per formula unit": {"r²SCAN+rVV10": -13.9, "PBEsol": -6.9, "LDA": -13.2, "HSE06": -10.5, "methods_agree_on_the_sign": "yes"}}, "each_phase_in_r²SCAN+rVV10": {"rutile": {"space_group": "P1", "a_b_c_A": [4.623, 4.62, 2.969], "volume_per_formula_unit_A3": 31.7, "mean_bond_A_and_coordination": {"Ti": [1.94, 5.5], "V": [1.79, 4.4], "Sc": [2.072, 6.0]}, "framework's_bonds": {"ideal": 48, "lost": 0, "new": 0}, "largest_shift_from_an_ideal_site_A": 0.29, "HSE06_gap_eV": 3.16}, "anatase": {"space_group": "P-42m", "a_b_c_A": [3.771, 3.771, 9.653], "volume_per_formula_unit_A3": 34.32, "mean_bond_A_and_coordination": {"Ti": [1.946, 6.0], "Sc": [2.063, 6.0], "V": [1.856, 5.6]}, "framework's_bonds": {"ideal": 48, "lost": 0, "new": 0}, "largest_shift_from_an_ideal_site_A": 0.13, "HSE06_gap_eV": 3.28}, "α-PbO₂-type": {"space_group": "P1", "a_b_c_A": [4.564, 5.53, 4.892], "volume_per_formula_unit_A3": 30.86, "mean_bond_A_and_coordination": {"Ti": [1.936, 5.4], "V": [1.79, 4.4], "Sc": [2.079, 5.9]}, "framework's_bonds": {"ideal": 48, "lost": 0, "new": 0}, "largest_shift_from_an_ideal_site_A": 0.22, "HSE06_gap_eV": 3.59}}, "run_times": ["a search with the learned potential PET-MAD, 3 runs (24 atoms): 63 to 78 s each on 16 vCPUs (AMD EPYC, Intel Xeon).", "PBEsol relaxation in VASP, 13 runs (24 atoms): 97 to 360 s each on 16 vCPUs (AMD EPYC, Intel Xeon).", "PBEsol forces on displaced atoms in VASP, 13 runs (24 atoms): 775 to 1,525 s each on 16 vCPUs (AMD EPYC, Intel Xeon).", "r²SCAN+rVV10 relaxation in VASP, 3 runs (24 atoms): 372 to 1,356 s each on 16 vCPUs (Intel Xeon).", "PBEsol permittivity and Born charges by perturbation theory in VASP, 3 runs (24 atoms): 861 to 1,283 s each on 16 vCPUs (AMD EPYC).", "r²SCAN+rVV10 forces on displaced atoms in VASP, 8 runs (24 atoms): 454 to 1,109 s each on 16 vCPUs (AMD EPYC, Intel Xeon).", "r²SCAN+rVV10 relaxation under constant forces in VASP, 2 runs (24 atoms): 958 to 1,088 s each on 16 vCPUs (AMD EPYC).", "r²SCAN+rVV10 levels on a fine mesh in VASP (24 atoms): 716 s on 16 vCPUs (AMD EPYC).", "PBEsol relaxation under constant forces in VASP, 2 runs (24 atoms): 283 to 355 s each on 16 vCPUs (AMD EPYC).", "PBEsol levels on a fine mesh in VASP, 4 runs (24 atoms): 299 to 456 s each on 16 vCPUs (AMD EPYC).", "LDA relaxation in VASP, 3 runs (24 atoms): 97 to 422 s each on 16 vCPUs (AMD EPYC).", "LDA forces on displaced atoms in VASP, 4 runs (24 atoms): 264 to 1,136 s each on 16 vCPUs (AMD EPYC, Intel Xeon).", "LDA permittivity and Born charges by perturbation theory in VASP (24 atoms): 1,051 s on 16 vCPUs (AMD EPYC).", "LDA relaxation under constant forces in VASP, 2 runs (24 atoms): 242 to 380 s each on 16 vCPUs (AMD EPYC, Intel Xeon).", "LDA levels on a fine mesh in VASP (24 atoms): 214 s on 16 vCPUs (Intel Xeon).", "HSE06 single point in VASP, 3 runs (24 atoms): 607 to 670 s each on 32 vCPUs (AMD EPYC).", "dielectric-dependent hybrid single point in VASP (24 atoms): 653 s on 32 vCPUs (AMD EPYC).", "a search with the learned potential PET-MAD (24 atoms): 142 s on 32 vCPUs (AMD EPYC)."]}